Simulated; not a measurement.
{"formula": "Rh3InSnSe2", "space_group": "R-3m", "property": "lattice thermal conductivity", "of": {"temperature_K": 600}, "method": {"name": "the phonons' Boltzmann equation with three-phonon, four-phonon and isotope scattering but none by electrons, and wave-like tunnelling between branches, on forces from r²SCAN", "program": "The DFT code, phono3py 4.13 and FourPhonon 1.3, with our own scripts for the force constants", "known_error": "In our tests near 300 K, some in PBEsol, crystals that were too anharmonic for this method or had imaginary modes came out at 0.3 to 4 times the measured value."}, "notes": ["The crystal is taken as perfectly ordered, and any mixing of its elements on one kind of site, as in a solid solution, would usually lower the conductivity, and greatly if their masses differ widely.", "In r²SCAN the crystal has no gap, or one of under 0.1 eV. Heat that electrons carry, which is most of a good metal's, is left out, and so is their scattering of phonons. In our test, InAs, InSb and black phosphorus, whose calculated gaps are under 0.1 eV, came within 13% of their measured conductivities. Cu, TiC and θ-TaN came within 15% of the lattice's part in published calculations that have that scattering, but W was 4 times as high. Al was about 2 to 3.5 times as high as published even without it. TiN, HfN, TaC and NbC, which were checked for their high values, were 4 to 9 times as high as published lattice parts.", "The supercells' electrons are smeared by 0.2 eV, which weakens any anomaly that comes from the Fermi surface.", "Wavevectors q are in the reciprocal axes of the conventional cell.", "The values leave out spin–orbit coupling."], "caution": "Some of these results are doubtful; see the notes after them.", "structure": {"cell": {"a": 5.733, "c": 13.841}, "sites": [["Rh", "9d", 0.5, 0, 0.5], ["In", "3b", 0, 0, 0.5], ["Sn", "3a", 0, 0, 0], ["Se", "6c", 0, 0, 0.2909]], "relaxed_in": "r²SCAN", "starting_structure": "a calculated one, made by putting other elements into a structure from the Materials Project or the Crystallography Open Database and relaxing it with the learned potential PET-OMat"}, "values": {"conductivity_W_per_m_K": null}, "ground_state": {"method": "r²SCAN", "program": "dft", "energy_above_hull_meV_per_atom": 27, "magnetic_order": "none"}, "notes_on_the_results": {"notes": ["The conductivity isn't settled, since at 600 K the calculated widths of its phonons are on average 23.2% of their frequencies, counting none as over 100%, and we trust this perturbation theory only up to 8%. Without four-phonon scattering, whose calculated rates are unsure once they are so high, the mean width would be 15.3%. The fitted force constants give no imaginary phonon.", "The solution itself came to 0.63 W/(m K), as a mean over directions. That and the figures below may be far off, and count as no values. In our tests, crystals that were too anharmonic mostly came out at 0.4 to 0.9 times their measured conductivities, but CuI at 4 times. The force constants were fitted to the forces in 114 randomly displaced supercells, without the long-range forces of Born charges, which need a gap.", "By direction, the solution came to 0.72 W/(m K) in the plane of a and b, and 0.46 along c.", "The heat capacity is 2.18 MJ/(m³ K). In displacements as large as classical thermal motion's, the cubic forces are 26% of the harmonic ones. The strongest bonds set that figure, which says little of a loosely held atom. Over all the modes, most of which carry little heat, the phonons' widths are on average 23.2% of their frequencies, and would be 15.3% without four-phonon scattering. Four-phonon collisions make 26% of the scattering of those that carry the heat.", "Half of the heat is carried by phonons below 45 cm⁻¹, and nine tenths below 204, in a spectrum that reaches 297. Half is carried by free paths of over 2.3 nm, in modes that hold 0.89% of the heat capacity. Half is carried by phonons that are faster than 2.1 km/s, and half by those that live longer than 1.2 ps. These medians follow whichever modes still carry the heat, so more scattering can raise them.", "By frequency, in steps of 25 cm⁻¹ from zero, the shares of the heat are 20, 34, 12, 7, 3, 4, 6, 3, 4 and 4%, with 3% above 250. By branch, counted from the lowest at each wavevector, the first 6 carry 16, 21, 24, 4, 4 and 2%, and the other 15 together 29%.", "These are the 8 modes with the largest shares of the heat on this mesh of 1,815 wavevectors, each with its number of equivalent wavevectors, its frequency, speed and lifetime, and their joint share: branch 3 at q = (1/11, 0, 0), ×6, 28 cm⁻¹, 4.5 km/s, 8.6 ps, 8.7%; branch 2 at q = (1/11, 0, 0), ×6, 15 cm⁻¹, 2.4 km/s, 16 ps, 4.6%; branch 3 at q = (0, 1/11, 1/5), ×6, 36 cm⁻¹, 4.4 km/s, 4.6 ps, 3.6%; branch 1 at q = (1/11, 0, 0), ×6, 14 cm⁻¹, 2.3 km/s, 10 ps, 2.9%; branch 2 at q = (1/11, 0, 1/5), ×6, 21 cm⁻¹, 2.6 km/s, 10 ps, 2.7%; branch 3 at q = (1/11, 0, 1/5), ×6, 33 cm⁻¹, 4.1 km/s, 3.3 ps, 2.3%; branch 3 at q = (0, 0, 1/5), ×2, 22 cm⁻¹, 4.5 km/s, 6.8 ps, 1.9%; branch 3 at q = (1/11, 1/11, 0), ×6, 46 cm⁻¹, 4.0 km/s, 2.8 ps, 1.6%. The modes nearest Γ also stand for the longer waves that the mesh misses, so their shares, and those of the lowest frequencies, depend on the mesh. The four-phonon rates are sampled at random, so the lifetime and share of a mode that is scattered mostly that way can be far off.", "It would be 29% higher without four-phonon scattering, the same with one isotope of each element, and the same by relaxation times. Tunnelling between modes gives 37% of it, or 0.23 W/(m K), which is left out of the shares of the heat above. Our own correction for the longest sound waves, which phono3py's mesh samples poorly, gives 8% of the conductivity. In grains of 100 nm, whose walls scatter every phonon, it is 0.59 W/(m K), or 94% as much. That includes 0.23 W/(m K) of tunnelling, which was calculated again with the walls' scattering added to the modes' widths. Of the heat in those grains, tunnelling aside, half is carried below 54 cm⁻¹ and nine tenths below 210, and the lowest three branches carry 56%. With tunnelling, the conductivity within such a grain is 0.67 W/(m K) along a, 0.67 along b and 0.42 along c. Tunnelling isn't calculated again for the mean values without four-phonon scattering and with one isotope of each element, but is held at 0.23 W/(m K).", "By the fitted force constants, the lowest optical mode at Γ is 65 cm⁻¹, with 72% of its kinetic energy on Rh, 15% on Sn and 11% on Se; and the lowest mode of the waves that double the cell, at q = (0, 0, 3/2), is 30 cm⁻¹, with 87% of its kinetic energy on Rh. Under 40 cm⁻¹ the fit can be off by tens of cm⁻¹, and can hide a weak instability. A mode can be low because its atoms are heavy, so these shares needn't show which atom is held most loosely.", "At 600 K its phonons are strongly damped. Heat then also shifts their frequencies, which is left out, and can change the value by a third or more.", "A separate calculation of its harmonic spectrum, by frozen waves, found no imaginary mode at its own wavevectors."]}, "run_times": {"this_property": ["Drawing of randomly displaced supercells: 2 s on 4 vCPUs (AMD EPYC).", "r²SCAN single point, 118 runs: from 14 s (21 atoms, 45 k-points) to 50 s (35 atoms, 72 k-points) on 16 vCPUs (AMD EPYC), summing to 45 min.", "phono3py and FourPhonon, phonon Boltzmann transport with three-phonon scattering and randomly sampled four-phonon processes, after a fit of force constants to given forces (7 atoms, 1,815 three-phonon q-points): 3.3 min on 16 vCPUs (AMD EPYC).", "Together these used 13 vCPU-hours."]}}